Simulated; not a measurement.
{"subject": "SiGe with N on 3.12% of the Si sites (7.3×10²⁰ cm⁻³)", "series": ["Dopants on 3.12% of the Si sites of SiGe (7.3×10²⁰ cm⁻³)", "N on Si in SiGe"], "host": {"name": "SiGe", "space_group": "F-43m", "conventional_vectors_ang": {"a": [5.547, 0.0, 0.0], "b": [0.0, 5.547, 0.0], "c": [0.0, 0.0, 5.547]}, "about": "Its lattice was relaxed beforehand in our DFT code, with r²SCAN. It's an ordered model of an alloy whose real crystals are usually disordered.", "conduction_edge_at": "0.83 of the way from Γ to X", "valence_edge_at": "Γ"}, "cell": {"about": "One neutral dopant in a periodic cell with the undoped lattice, so the dopants form an ordered array, all of them substitutional, with no pairs, clusters or compensating defects. It doesn't show whether so much can be dissolved, or how much of it would be active in a real sample. In particular, one neutral dopant can't form a negative DX centre by taking another's electron.", "formula": "Ge32Si31N", "nearest_dopants_apart_ang": 11.1, "vectors_ang": [[11.094, 0.0, 0.0], [0.0, 11.094, 0.0], [0.0, 0.0, 11.094]]}, "structure": {"method": "r²SCAN in VASP 6.6.1 (our patched build), on a k-mesh of 3×3×3, through Γ, with our own optimiser. PBEsol first relaxed 6 starts with no symmetry in a cell of 64 atoms: the dopant on its site, with its neighbours moved out or in, with a bond broken in either of two ways, and shaken. r²SCAN then relaxed the lowest few there, each with the symmetry that it nearly had, and the best once more with no symmetry and a bond stretched. A form with less symmetry is taken only if it's lower by about 0.03 eV. In r²SCAN, a dopant whose valence differs from the replaced atom's began with a moment, and unless one is given lost it, or was lower without it. A hybrid's own relaxation, which wasn't run, might trap a carrier that this leaves free.", "site": "Si site, beside 4 Ge", "point_group": "-43m", "keeps_the_site's_symmetry": true, "dopant's_move_ang": 0.0, "bonds_ang": ["Ge 2.142", "Ge 2.142", "Ge 2.142", "Ge 2.142"], "the_replaced_atom's_bonds_ang": ["Ge 2.402", "Ge 2.402", "Ge 2.402", "Ge 2.402"], "atoms_near_the_dopant_ang": ["N 0.000 0.000 0.000", "Ge -1.236 -1.236 -1.236", "Ge -1.236 1.236 1.236", "Ge 1.236 -1.236 1.236", "Ge 1.236 1.236 -1.236", "Si 0.010 2.721 2.721", "Si -0.010 2.721 -2.721", "Si -0.010 -2.721 2.721", "Si 0.010 -2.721 -2.721", "Si 2.721 0.010 2.721", "Si 2.721 -0.010 -2.721", "Si 2.721 2.721 0.010", "Si 2.721 -2.721 -0.010", "Si -2.721 -0.010 2.721", "Si -2.721 0.010 -2.721", "Si -2.721 2.721 -0.010", "Si -2.721 -2.721 0.010"]}, "lattice_strain": {"method": "r²SCAN in VASP 6.6.1 (our patched build): the doped cell's stress, less the undoped cell's and corrected for the plane waves' cutoff and the forces left on its atoms, over the host's stiffness. This is the strain that would free the cell, to first order, averaged over the dopant's orientations. It includes the free carriers' own effect. The bands below are at the undoped lattice, and the gap's further change is the undoped host's under this strain, in r²SCAN.", "known_error": "Against measured lattices, for 17 dopants in Si, Ge, diamond, GaAs, GaSb and two oxides, the median error in the strain over the dopants' density was 0.25 Å³, or 9%, with every sign right, which passed our check. In those oxides, Nb's in SrTiO₃ was 1% too large, and Sn's in In₂O₃ 37% too small. It has no layered host.", "mean_linear_strain_percent": -0.464, "linear_strain_over_the_dopants'_density_ang3": -6.33, "gap's_further_change_eV": -0.021}, "bands": {"method": "Each method is a self-consistent run in VASP 6.6.1 (our patched build) on the structure above, with a Gaussian smearing of 0.08 eV and no spin–orbit coupling. Our own script unfolds its orbitals by projecting them on the host's Bloch states. A doped cell's band edge is where most of the weight of the host's edge state has gone, so the dopant's own states may lie in the gap beyond it. Where the dopant splits degenerate states, an edge or valley is the mean of those that fold onto one k-point of the cell. Changes are from the same cell with no dopant, and an edge's own shift is against the mean potential at the cores of the host's atoms beyond the dopant's neighbours. A share on an atom is that of the weight within all the atoms' spheres. Carriers count as free where over half of their orbital (or 35%, if that gives a whole number of them) lies on the host's few states nearest the edge, or nearly all on its nearest dozen, and the edge itself holds some. Two filled orbitals that share one such state evenly count as one. The plane waves reach 430 eV, with the PAW files Ge_GW, N_GW and Si_GW. Levels are from the doped cell's valence edge, and their ranges are over the k-points that were run. The dopant's own are the states with over a quarter of their weight on it, within the energies that were looked at.", "known_error": "Which of a dopant's carriers are bound, and its own levels, weren't checked against measurements, and one dopant in a cell can't be a mixture of charge states. Mo on 6.25% of In₂O₃'s In sites has no free electrons here in HSE06, though measured Mo-doped films have 2 to 5×10²⁰ cm⁻³. In our tests on F in ZnO and Al in Si, a cutoff of 620 eV with finer grids moved the meta-GGAs' change of gap, Fermi level and mass by at most 1%. For Al in 54 atoms of Si, a finer k-mesh moved HSE06's by 3%, 1% and under 1%. The array's shape matters. For 147 dopants in two shapes of cell, scaled to one concentration, r²SCAN's change of gap differed by a median of 0.012 eV (28% of it), and for one in ten by over 0.04 eV, or more than its own size.", "HSE06, a screened hybrid": {"k_mesh": "2×2×2, shifted off Γ", "spin": "It was run without spin.", "outcome": "It gives no free carriers to the host's bands. The Fermi level lies in a partly filled band of the dopant's own making.", "undoped_gap_eV": 1.091, "gap_change_eV": 0.095, "conduction_edge": {"shift_eV": 0.043, "weight_kept_percent": 67, "on_the_dopant_percent": 2.3, "split_between": [{"shift_eV": -0.464, "weight_percent": 12}, {"shift_eV": 0.043, "weight_percent": 67}, {"shift_eV": 0.177, "weight_percent": 19}]}, "valence_edge": {"shift_eV": -0.052, "weight_kept_percent": 94, "on_the_dopant_percent": 1.7}, "next_valleys": [{"band": "conduction", "at": "L", "from_the_edge_when_undoped_eV": 0.427, "change_eV": null}], "conduction_band_at_the_level_that_one_electron_for_each_dopant_would_reach": {"slope_over_the_undoped_band's": 0.91, "at_each_pair_of_k_points": [0.94, 0.92, 0.97, 0.83], "with_only_the_seven_nearest_put_down_to_the_array": 0.89, "with_the_array's_own_slowing": 0.84, "weight_kept_percent": 76, "on_the_dopant_percent": 3.1, "mostly_in_its_shell": "p", "on_the_replaced_atom_when_undoped_percent": 1.5}, "impurity_bands_in_the_gap": [{"range_at_its_few_k_points_eV": [0.13, 0.85], "on_the_dopant_percent": 13, "on_its_neighbours_percent": 35, "can_hold_electrons": 2}], "energies_looked_at_eV": [-1.1, 3.0], "notes": ["Its k-mesh is too coarse to give a wide band's mean level or filling, and may part one such band into several entries."]}, "r²SCAN, a meta-GGA": {"k_mesh": "6×6×6, shifted off Γ", "spin": "It was started with a moment, and lost it.", "outcome": "It gives no free carriers to the host's bands. The Fermi level lies in a partly filled band of the dopant's own making.", "undoped_gap_eV": 0.774, "gap_change_eV": 0.09, "conduction_edge": {"shift_eV": 0.036, "weight_kept_percent": 63, "on_the_dopant_percent": 2.8, "split_between": [{"shift_eV": -0.418, "weight_percent": 12}, {"shift_eV": 0.036, "weight_percent": 63}, {"shift_eV": 0.168, "weight_percent": 23}]}, "valence_edge": {"shift_eV": -0.054, "weight_kept_percent": 94, "on_the_dopant_percent": 1.9}, "next_valleys": [{"band": "conduction", "at": "L", "from_the_edge_when_undoped_eV": 0.421, "change_eV": null}], "conduction_band_at_the_level_that_one_electron_for_each_dopant_would_reach": {"slope_over_the_undoped_band's": 0.9, "at_each_pair_of_k_points": [0.93, 0.91, 0.96, 0.8], "with_only_the_seven_nearest_put_down_to_the_array": 0.88, "with_the_array's_own_slowing": 0.83, "weight_kept_percent": 72, "on_the_dopant_percent": 3.9, "mostly_in_its_shell": "p", "on_the_replaced_atom_when_undoped_percent": 1.5}, "impurity_bands_in_the_gap": [{"mean_eV": 0.43, "range_eV": [0.0, 0.57], "filled_percent": 50, "on_the_dopant_percent": 13, "on_its_neighbours_percent": 35, "can_hold_electrons": 2}], "energies_looked_at_eV": [-1.1, 2.0]}, "TASK, a meta-GGA made for band gaps": {"k_mesh": "6×6×6, shifted off Γ", "spin": "It was started with a moment, and lost it.", "outcome": "It gives no free carriers to the host's bands. The Fermi level lies in a partly filled band of the dopant's own making.", "undoped_gap_eV": 1.106, "gap_change_eV": 0.067, "conduction_edge": {"shift_eV": 0.01, "weight_kept_percent": 58, "on_the_dopant_percent": 3.7, "split_between": [{"shift_eV": -0.551, "weight_percent": 9}, {"shift_eV": 0.01, "weight_percent": 57}, {"shift_eV": 0.157, "weight_percent": 31}]}, "valence_edge": {"shift_eV": -0.057, "weight_kept_percent": 94, "on_the_dopant_percent": 2.0}, "next_valleys": [{"band": "conduction", "at": "L", "from_the_edge_when_undoped_eV": 0.541, "change_eV": null}], "conduction_band_at_the_level_that_one_electron_for_each_dopant_would_reach": {"slope_over_the_undoped_band's": 0.82, "at_each_pair_of_k_points": [0.88, 0.87, 0.75], "with_only_the_seven_nearest_put_down_to_the_array": 0.83, "with_the_array's_own_slowing": 0.86, "weight_kept_percent": 62, "on_the_dopant_percent": 6.3, "mostly_in_its_shell": "p", "on_the_replaced_atom_when_undoped_percent": 1.5}, "impurity_bands_in_the_gap": [{"mean_eV": 0.62, "range_eV": [0.1, 0.78], "filled_percent": 50, "on_the_dopant_percent": 14, "on_its_neighbours_percent": 37, "can_hold_electrons": 2}], "energies_looked_at_eV": [-1.0, 2.5]}, "LAK, a meta-GGA made for gaps and bonding": {"k_mesh": "6×6×6, shifted off Γ", "spin": "It was started with a moment, and lost it.", "outcome": "It gives no free carriers to the host's bands. The Fermi level lies in a partly filled band of the dopant's own making.", "undoped_gap_eV": 1.112, "gap_change_eV": 0.074, "conduction_edge": {"shift_eV": 0.023, "weight_kept_percent": 62, "on_the_dopant_percent": 3.1, "split_between": [{"shift_eV": -0.514, "weight_percent": 9}, {"shift_eV": 0.023, "weight_percent": 62}, {"shift_eV": 0.149, "weight_percent": 27}]}, "valence_edge": {"shift_eV": -0.051, "weight_kept_percent": 94, "on_the_dopant_percent": 1.8}, "next_valleys": [{"band": "conduction", "at": "L", "from_the_edge_when_undoped_eV": 0.451, "change_eV": null}], "conduction_band_at_the_level_that_one_electron_for_each_dopant_would_reach": {"slope_over_the_undoped_band's": 0.88, "at_each_pair_of_k_points": [0.91, 0.9, 0.97, 0.78], "with_only_the_seven_nearest_put_down_to_the_array": 0.87, "with_the_array's_own_slowing": 0.83, "weight_kept_percent": 67, "on_the_dopant_percent": 4.6, "mostly_in_its_shell": "p", "on_the_replaced_atom_when_undoped_percent": 1.5}, "impurity_bands_in_the_gap": [{"mean_eV": 0.66, "range_eV": [0.16, 0.8], "filled_percent": 50, "on_the_dopant_percent": 13, "on_its_neighbours_percent": 38, "can_hold_electrons": 2}], "energies_looked_at_eV": [-1.1, 2.4]}, "agreement": "The methods agree on the number of free carriers. At the undoped lattice the gap widens in HSE06, r²SCAN, TASK and LAK."}, "run_times": ["PBEsol relaxation of a doped cell in VASP, 6 runs (64 atoms): 176 to 646 s each on 8 vCPUs (AMD EPYC, Intel Xeon).", "r²SCAN relaxation of a doped cell in VASP, 2 runs (64 atoms): 537 to 623 s each on 16 vCPUs (AMD EPYC).", "r²SCAN relaxation of a doped cell in VASP, 2 runs (64 atoms): 657 to 2,991 s each on 32 vCPUs (AMD EPYC).", "r²SCAN bands of the doped cell in VASP, 2 runs (64 atoms): 467 to 977 s each on 32 vCPUs (AMD EPYC).", "r²SCAN stress of the doped cell in VASP (64 atoms): 1,389 s on 32 vCPUs (AMD EPYC).", "r²SCAN stress of the undoped cell in VASP (64 atoms): 699 s on 16 vCPUs (AMD EPYC).", "r²SCAN bands of the undoped cell in VASP (64 atoms): 700 s on 32 vCPUs (AMD EPYC).", "TASK bands of the doped cell in VASP (64 atoms): 1,328 s on 32 vCPUs (AMD EPYC).", "TASK bands of the undoped cell in VASP (64 atoms): 492 s on 32 vCPUs (AMD EPYC).", "LAK bands of the doped cell in VASP (64 atoms): 1,233 s on 32 vCPUs (AMD EPYC).", "LAK bands of the undoped cell in VASP (64 atoms): 863 s on 32 vCPUs (AMD EPYC).", "HSE06 bands of the doped cell in VASP (64 atoms): 1,191 s on 32 vCPUs (Intel Xeon).", "HSE06 bands of the undoped cell in VASP (64 atoms): 1,522 s on 32 vCPUs (AMD EPYC)."]}